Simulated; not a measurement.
{"formula": "Rb6InP3S14", "space_group": "C2/c", "property": "band gap under pressure", "method": {"name": "r²SCAN+rVV10, from cells of slightly less and more volume with the shape and atoms relaxed, at 0 K", "program": "dft", "known_error": "In our tests of r²SCAN on nine mostly stiff crystals without moments, the gap's dE/d ln V was on average 1.0 eV from the measured one and its dE/dP 7 meV per GPa, though a soft crystal's error per GPa can be many times that."}, "notes": ["The remaining notes are on the crystal's structure and ground state.", "The gap in r²SCAN+rVV10 is typically 20 to 30% too narrow, by our tests."], "caution": "Some of these results are doubtful; see the notes after them.", "values": {"gap_slope_with_pressure_meV_per_GPa": 4.7, "gap_slope_with_log_volume_eV": -0.09, "least_direct_gap_slope_with_log_volume_eV": -0.11, "hydrostatic_bulk_modulus_GPa": 18.6}, "structure": {"cell": {"a": 19.552, "b": 10.961, "c": 12.952, "beta": 107.24}, "sites": [["Rb", "8f", 0.0932, 0.118, 0.0877], ["Rb", "8f", 0.1171, 0.3183, 0.4891], ["Rb", "8f", 0.215, 0.1143, 0.852], ["In", "4e", 0, 0.632, 0.25], ["P", "4e", 0, 0.943, 0.25], ["P", "8f", 0.1938, 0.4678, 0.8294], ["S", "8f", 0.0435, 0.1756, 0.66], ["S", "8f", 0.0428, 0.4803, 0.1288], ["S", "8f", 0.075, 0.0473, 0.3519], ["S", "8f", 0.1257, 0.3921, 0.239], ["S", "8f", 0.1302, 0.3747, 0.9052], ["S", "8f", 0.2325, 0.3621, 0.7343], ["S", "8f", 0.233, 0.0707, 0.5667]], "relaxed_in": "r²SCAN+rVV10", "starting_structure": "a measured one from the Crystallography Open Database"}, "ground_state": {"method": "r²SCAN+rVV10", "program": "dft", "energy_above_hull_meV_per_atom": 0, "band_gap_eV": 2.4, "magnetic_order": "none"}, "notes_on_the_results": {"notes": ["With 2% less and more volume (steps of 0.02 in ln V), and the shape and atoms relaxed, the pressure changes by +0.40 and −0.35 GPa, which is a bulk modulus of 18.6 GPa. Each 1% of volume changes a by 0.33%, b by 0.34% and c by 0.37%, and the angles too.", "The r²SCAN+rVV10 gap changes by +1 meV when squeezed and by −2 meV when stretched, so dE/d ln V is −0.09 eV and dE/dP is 4.7 meV per GPa.", "The gap stays direct, so the least direct gap has nearly the same slope.", "A slope of under 1 eV in the volume is within the method's error, so even its sign is unsure."]}, "run_times": {"this_property": ["r²SCAN+rVV10 relaxation in a fixed cell, 7 runs (48 atoms, 30 k-points): from 55 s (1 step) to 2.1 min (6 steps) on 16 vCPUs (Intel Xeon), summing to 12 min.", "r²SCAN+rVV10 single point with band energies, 3 runs (48 atoms, bands at 23 k-points): from 40 s (8 k-points) to 44 s (15 k-points) on 16 vCPUs (Intel Xeon), summing to 2.1 min.", "Together these used 3.7 vCPU-hours."]}}